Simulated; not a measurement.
{"formula": "YAgSe2", "space_group": "R-3m", "property": "orbital make-up of the electronic states", "method": {"name": "r²SCAN+rVV10, with Löwdin's projections of the states", "program": "our DFT code", "known_error": "In our tests on 61 crystals, our DFT code and VASP agreed within 0.05 eV on a centre and 1 point on a share nine times in ten, but another choice of orbitals often changes a share by 10 to 60% of itself, and typically moves a centre by 0.1 eV, or by 0.3 for an early metal's d and 0.7 for a metal's p."}, "notes": ["Our DFT code projects the states on free atoms' orbitals, made orthogonal by Löwdin's method, and our own script averages over energy, so counts and shares are approximate.", "A shell's centre is the mean energy of the middle 80% of its filled states, over all its element's atoms, and its marks are the means around their 10% and 90% points. Its count includes its share of the bonds, so a formally empty shell has one too.", "Energies are from the valence-band top, and states are counted down to −12 eV, or −17 for Y 4d and Se 4p. A shell may have gaps between its marks, so its centre is a mean and needn't be a level. Weight in a distant band can pull a mark far out, and the centre too.", "The shares of the highest filled and the lowest empty state are means over any states that are degenerate with them. Those within 0.3 eV can differ, since a flatter band nearby can outweigh that state.", "The d shell of Y is wide enough to take in part of the neighbours' states, so its weight in the filled states can be too high.", "These states are calculated without spin–orbit coupling, which would split Se 4p.", "The remaining notes are on the crystal's structure and ground state.", "r²SCAN+rVV10 puts Cu's and Ag's filled d levels too high, so such a compound's gap is typically 0.6 to 1.1 eV too narrow, and can close."], "caution": "Some of these results are doubtful; see the notes after them.", "structure": {"cell": {"a": 4.178, "c": 23.793}, "sites": [["Ag", "3a", 0, 0, 0], ["Y", "3b", 0, 0, 0.5], ["Se", "6c", 0, 0, 0.103]], "relaxed_in": "r²SCAN+rVV10", "starting_structure": "a calculated one from the Alexandria database"}, "values": {"filled_shells": {"Ag 4d": {"electrons_per_atom": 9.8, "centre_eV": -3.21, "lower_mark_eV": -4.3, "upper_mark_eV": -1.9}, "Y 4d": {"electrons_per_atom": 1.7, "centre_eV": null, "lower_mark_eV": null, "upper_mark_eV": -1.2}, "Se 4p": {"electrons_per_atom": 4.8, "centre_eV": -2.06, "lower_mark_eV": -4.1, "upper_mark_eV": -0.9}}, "shares_within_0.3_eV_of_the_valence_band_top_percent": {"Se 4p": 87, "Ag 4d": 8, "Y 4d": 3, "the rest": 2}, "shares_within_0.3_eV_of_the_conduction_band_bottom_percent": {"Y 4d": 48, "Se 4p": 6, "Ag 4d": 2, "the rest": 45}, "shares_of_the_highest_filled_state_percent": {"Se 4p": 91, "Ag 4d": 8, "the rest": 1}, "shares_of_the_lowest_empty_state_percent": {"Y 4d": 28, "Ag 4d": 4, "Se 4p": 3, "the rest": 66}}, "ground_state": {"method": "r²SCAN+rVV10", "program": "our DFT code", "energy_above_hull_meV_per_atom": 122, "magnetic_order": "none"}, "notes_on_the_results": {"notes": ["Part of Y 4d lies far down, among the s bands, which pull its lower mark down to −11.1 eV, and can pull its centre too, which comes out at −3.07 eV, so neither is given as a value.", "The rest of the states lies in shells that aren't named, such as most elements' outer s, or in no orbital, as between the atoms. At the conduction-band bottom it is so large that the named shells are a poor description. Most metals' empty p shells aren't projected on, so their neighbours' counts and shares take in part of that weight.", "The remaining notes are on the crystal's structure and ground state.", "The crystal lies 122 meV per atom above another structure of this formula, one built by analogy with a form of YAgTe₂, in space group P-42_1m.", "Another structure of this formula, one from the Materials Project in space group P2_12_12_1, lies 109 meV per atom below the crystal."]}, "run_times": {"this_property": ["Our DFT code, r²SCAN+rVV10 single point with density of states (4 atoms, 7×7×7 k-mesh, 16×16×16 k-mesh for the density of states): 21 s on 16 vCPUs (Intel Xeon)."]}}